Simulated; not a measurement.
{"formula": "ZnSnN2", "space_group": "I-42d", "property": "point defect", "of": {"defect": "Sb on Sn's site"}, "method": {"name": "HSE06 supercell at one k-point, with the atoms held where r²SCAN left them after a search in PBEsol, and corrected for its size", "program": "VASP 6.6.1, with our DFT code for the band gap and the permittivities, and pydefect 0.10.1 for the correction", "known_error": "Twenty donors' levels were 0.13 eV from measured ones on average, but the eight deeper than 0.1 eV were 0.3 off and the worst 1.2."}, "notes": ["Charges from +1 to −1 were calculated, in a supercell of 64 atoms whose images lie 9.5 Å apart. There, at one mean-value k-point, away from Γ, VASP relaxed nine defect structures with PBEsol, and then, with r²SCAN, the best at each charge that the defect held. A relaxation stops, often at its first step in the second functional, once it is predicted to gain under 4 meV more in the first or 8 meV in the second, and that gain is counted. One that runs out of steps may have up to 50 meV left. The size correction (after Kumagai and Oba) uses a static permittivity of 12.5 to 12.8 by axis, from our DFT code's perturbation theory with r²SCAN. That functional gives this crystal a direct gap of only 0.39 eV, so the permittivity is a rough one, from a coarse k-mesh that avoids the points of high symmetry.", "Only the nearest neighbours are listed, so longer bonds may be left out.", "A shallow level's depth isn't the hybrid's own, since the model takes its mass and permittivity from the study in r²SCAN."], "caution": "Some of these results are doubtful; see the notes after them.", "values": {"host_band_gap_eV": 1.17, "stable_charges": [1, 0], "transition_levels": [{"charges": "+1/0", "above_valence_band_eV": 1.17, "below_conduction_band_eV": 0.0, "kind": "shallow donor"}]}, "structure": {"cell": {"a": 4.745, "c": 9.575}, "sites": [["Zn", "4a", 0, 0, 0], ["Sn", "4b", 0, 0, 0.5], ["N", "8d", 0.2468, 0.25, 0.125]], "relaxed_in": "r²SCAN", "starting_structure": "a calculated one from the Open Quantum Materials Database"}, "ground_state": {"method": "r²SCAN", "program": "our DFT code", "energy_above_hull_meV_per_atom": 8, "magnetic_order": "none"}, "notes_on_the_results": {"notes": ["VASP then ran HSE06 on two of the defect's structures and on the perfect cell, with the atoms held. Those are the states that were stable in r²SCAN or might become so, and the hybrid hasn't tested any other charge. The valence-band top is the perfect cell's highest level, moved by r²SCAN's step from its k-point to the true top, and the gap of 1.2 eV is HSE06's by our DFT code. These values leave out spin–orbit coupling, which hardly changes the ground state's gap.", "As the Fermi level rises through the gap, the defect's charge goes from +1 to 0. (+1/0) is shallow: no deeper state of its electron was found, and a hydrogen-like model with a calculated band mass of 0.087 free-electron masses binds it by under 0.01 eV. No negative state was found to be stable in the gap.", "Counting from the valence-band top, the study from r²SCAN's energies, in the same gap, has (+1/0) shallow, under 0.01 eV from the conduction-band bottom by a hydrogen-like model.", "At a charge of +1, it has 4 N at 2.02 Å, where Sn had 4 N at 2.07 Å.", "In HSE06 some of the charge is in a band at a charge of 0, so that state is left out.", "At a charge of −1 the extra electrons spread widely from each of the search's usual starting structures that settled in PBEsol, whose conduction band lies too low. So three distorted starting structures were relaxed again at a k-point where that band lies 0.93 eV higher. None gave a settled structure with those electrons localised in the gap. A DX centre isn't ruled out.", "These further numbers aren't settled. A state at a charge of 0 isn't counted, since some of the charge is in a band. If it is counted, then by HSE06's own states, at +1 and 0, (+1/0) lies 0.86 eV inside the conduction band. The energy of so spread an electron depends on the cell. At its one k-point, the perfect crystal's lowest empty level lies 1.25 eV above the conduction-band bottom, and the electron gains up to 0.15 eV by exchange with itself.", "The remaining notes are on the crystal's structure and ground state.", "The crystal lies 8 meV per atom above another structure of this formula, one from the Materials Project in space group Pna2_1.", "In r²SCAN, a gap as narrow as this crystal's is often half the real one, or less."]}, "run_times": {"this_property": ["Our DFT code, r²SCAN single point (8 atoms, 75 k-points): 5 s on 4 vCPUs (AMD EPYC).", "Our DFT code, HSE06 single point (8 atoms, 147 k-points): 7.5 min on 16 vCPUs (AMD EPYC).", "Our DFT code, r²SCAN single point with band energies (8 atoms, 6×6×6 k-mesh, bands at 4 k-points): 9 s on 4 vCPUs (AMD EPYC).", "Our DFT code, r²SCAN DFPT permittivity and Born charges with their ground state (8 atoms, 75 k-points): 3.1 min on 4 vCPUs (AMD EPYC).", "Our DFT code, r²SCAN DFPT Γ-point phonons with their ground state (8 atoms, 75 k-points): 10 min on 4 vCPUs (AMD EPYC).", "pydefect, finite-size charge corrections, 9 runs: 2 to 3 s each on 4 vCPUs, summing to 19 s.", "Its runs, timed or not, include those on the perfect crystal, and the semilocal search for the defect's structures."]}}